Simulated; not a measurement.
{"formula": "Rh3Pt3Sn2", "space_group": "Pmmm", "property": "Mössbauer parameters", "of": {"nucleus": "119Sn"}, "method": {"name": "r²SCAN", "program": "dft", "known_error": "In our tests its isomer shifts missed 27 measured ones by 0.12 mm/s on average, and its splittings were typically a quarter off, and too large for tin(II)."}, "notes": ["The parameters are for atoms at rest. Velocities are for the γ ray of 23.87 keV. The splitting has the sign of eQVzz, for the excited level's tabulated quadrupole moment Q of −132 mb (Stone, IAEA, INDC(NDS)-0833, 2021).", "The isomer shift is against CaSnO₃ or SnO₂, from the density at the nucleus by a straight line that is fitted to the measured shifts of 27 sites. How well it ranks similar crystals hasn't been tested.", "Spin–orbit coupling is left out, which can move the gradients at and beside Pt and Sn. In our tests it moved some heavy elements' by next to nothing, and Bi's in Bi₂Se₃ by over half.", "Where the asymmetry is near 1, the signs and Vzz's axis say little."], "values": {"sites": {"Sn": {"isomer_shift_mm_per_s": 1.45, "quadrupole_splitting_mm_per_s": -0.23, "Vzz_1e21_V_per_m2": 2.47, "asymmetry": 0.93, "Vzz_axis": "along b"}}}, "structure": {"cell": {"a": 3.97, "b": 4.019, "c": 7.85}, "sites": [["Rh", "1a", 0, 0, 0], ["Rh", "1c", 0, 0, 0.5], ["Rh", "1f", 0.5, 0.5, 0], ["Pt", "1h", 0.5, 0.5, 0.5], ["Pt", "2r", 0, 0.5, 0.2481], ["Sn", "2s", 0.5, 0, 0.2451]], "relaxed_in": "r²SCAN", "starting_structure": "a calculated one from the Alexandria database"}, "ground_state": {"method": "r²SCAN", "program": "dft", "energy_above_hull_meV_per_atom": 3, "magnetic_order": "none"}, "notes_on_the_results": {"notes": ["By Löwdin's projections, Sn's valence shell holds 1.41 s and 2.61 p electrons, of which the p orbital along the axis of Vzz holds 0.87 electrons, and the two across it 0.87 each on average. These counts move charge from anions to cations, so they compare only between sites with like neighbours, and to about 0.03 electron. In our tests an imbalance of under 0.2 electron followed the gradient poorly. In a few test crystals an s electron was worth about +3.6 mm/s of shift, and a p electron −0.4."]}, "run_times": {"this_property": ["r²SCAN single point with electric field gradients, 2 runs (8 atoms): 14 s (1,452 k-points) and 28 s (3,150 k-points) on 16 vCPUs (AMD EPYC).", "r²SCAN single point (8 atoms, 700 k-points): 26 s on 4 vCPUs (AMD EPYC).", "Together these used 13 vCPU-minutes."]}}